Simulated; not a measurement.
{"material": "amorphous SiO₂/largely crystalline HfO₂ with an oxide layer of Ra", "family": "dipole layers between amorphous silica and largely crystalline hafnia", "design": {"dopant": "Ra", "codopant": null, "share": 50}, "added_cations_1e14_per_cm2": {"Ra": 7.26}, "method": "Learned potentials made this structure. NEP89 quenched the two films, and PET-MAD relaxed them, and then, with every mass set to 25 u, melted the middle of the stack at 5000 K, held it at 3200 K for 4.5 ps, cooled it to 1400 K in 9 ps and then to 100 K, and relaxed it. r²SCAN at 500 eV (PAW, Γ point, dipole correction) then relaxed it for up to 12 steps, towards 0.12 eV/Å. Atoms tagged 0 stayed where the potentials put them, and those tagged 2 moved as one body. The undoped stacks' and crystalline oxides' values were calculated beforehand in the DFT code, with the same PAW files. A threshold shift is the vacuum step of a blank, which is the same stack with a layer of HfO₂, less this stack's.", "check_against_measurements": "This method missed its check: for six elements, differences between mean shifts were 0.32 V off, where 0.25 was allowed and predicting no change gives 0.44. That supports a large change's direction, and not its size. The other quantities are unchecked. No measured shift was compared for Ra.", "limits": "There is no silicon channel, gate metal or fixed charge, and the layer was put at the interface by hand. The potentials have no explicit long-range electrostatics. PET-MAD's energies favour large dipoles more than r²SCAN's do, so it probably exaggerates differences between layers. The slab's free faces can set its gap. The melt's height is fixed by an assumed volume for each oxide, which the added thickness mostly repeats.", "note": "This is one small glass. Its step scatters from glass to glass by 0.6 to 1.2 V, depending on the layer, so only the mean of many is a prediction. A state's shares are as the DFT code divides it among the atoms, and another division would give other shares.", "zero_of_the_shifts": "The blank only adds HfO₂ to HfO₂, which should shift nothing, yet its vacuum step lies 0.26 ± 0.05 V from that of the stack with no layer, for an unknown cause. So the zero of these shifts is unsure by about that much, and those from the blank were mostly more negative than the measured ones.", "threshold_shift_of_all_cells_V": {"mean": -1.057, "standard_error": 0.083, "cells": 127, "mean_from_the_stack_with_no_layer": -0.793}, "r2SCAN": {"vacuum_step_hafnia_less_silica_eV": -1.091, "slab_gap_eV": 3.231, "highest_filled_state_shares": {"O": 0.92, "Si": 0.0, "Hf": 0.03, "Ra": 0.05}, "lowest_empty_state_shares": {"O": 0.41, "Si": 0.0, "Hf": 0.49, "Ra": 0.1}, "threshold_shift_V": 0.065, "largest_force_left_eV_per_angstrom": 0.061, "dopants": {"Ra": {"effective_coordination_number": 5.7, "oxygen_bond_angstrom": 2.781, "share_of_its_oxygens_on_Si": 0.23, "share_of_its_oxygens_on_Hf": 0.81}}, "Si_O_Si_bridges": 46, "oxygens_on_one_Si": 4, "O_O_bonds": 0}, "structure_from_the_learned_potentials": {"cell_angstrom": [10.5, 10.5, 30.0], "elements": "O Si O Si O O O O O O Si O Si O O O O Si O Si O O O Si O O Si O O O O Si Si Si O O Si O Si O O O O O O O Si Si Si O Si O Si Si O Si O O O O Si O Si Si O O O O O O Si O O Hf O O O O O O O Hf O O Hf O O Hf Hf Hf Hf O O O O O Hf O O O O O Hf O Hf Hf Hf O Hf O Hf Hf O O O Hf O Hf Hf O O O O Hf O O O O O O Hf O O Hf O O Hf O O Hf Hf O O O Ra O Ra O Ra O O O Ra Ra Ra O Ra Ra O O", "tags": "1000110001011011010110111001100111110001110011100010011110000100000001001121121222111222111222112121122121211221121121122122122221122211211222111111111111111111", "positions_angstrom": [[1.194, 2.875, 10.359], [8.499, 0.38, 6.377], [6.005, 5.307, 7.969], [9.253, 5.872, 6.912], [7.27, 2.303, 11.955], [6.989, 3.864, 9.878], [2.183, 1.842, 8.158], [8.112, 10.235, 7.82], [0.698, 2.908, 6.237], [6.32, 8.92, 9.093], [9.8, 2.844, 7.084], [9.913, 6.066, 10.41], [0.97, 1.708, 9.258], [5.594, 0.103, 7.35], [3.037, 3.58, 12.108], [9.016, 0.456, 11.239], [1.512, 9.627, 7.826], [6.105, 7.732, 10.08], [10.091, 1.973, 8.421], [9.061, 7.25, 9.723], [4.397, 4.014, 9.797], [7.318, 10.379, 5.365], [6.752, 0.867, 9.812], [4.125, 4.485, 11.324], [6.718, 10.221, 12.283], [7.854, 5.862, 6.079], [1.434, 7.113, 6.062], [0.351, 9.214, 12.254], [2.755, 8.182, 9.835], [1.994, 0.681, 5.797], [9.397, 4.352, 7.45], [0.027, 8.118, 13.452], [10.218, 9.947, 10.899], [1.425, 3.21, 11.916], [1.227, 7.679, 14.415], [4.951, 6.744, 9.49], [5.011, 2.874, 6.162], [5.503, 6.865, 5.862], [4.252, 7.87, 5.869], [7.564, 7.141, 10.45], [5.082, 8.081, 11.389], [0.85, 0.323, 10.13], [9.069, 6.907, 8.175], [4.816, 9.271, 5.154], [9.686, 8.701, 9.999], [3.402, 5.972, 11.44], [7.058, 3.818, 11.497], [2.5, 8.381, 8.218], [2.096, 2.129, 6.553], [8.59, 2.023, 6.354], [3.859, 7.258, 10.583], [5.71, 4.23, 5.581], [5.738, 3.947, 8.845], [9.722, 5.48, 11.886], [8.288, 4.728, 12.08], [7.395, 0.774, 11.348], [0.524, 4.582, 12.208], [1.685, 7.072, 7.682], [0.053, 6.23, 5.944], [9.991, 10.393, 6.071], [1.025, 9.971, 6.296], [5.608, 4.441, 12.076], [6.66, 10.376, 8.532], [6.28, 5.552, 6.368], [3.852, 8.416, 7.336], [5.303, 1.534, 5.28], [3.381, 3.003, 6.128], [5.571, 2.79, 7.706], [1.128, 8.597, 5.468], [1.02, 2.203, 13.046], [5.718, 0.02, 5.727], [2.946, 6.941, 5.377], [1.222, 4.574, 21.241], [9.971, 8.068, 16.368], [6.429, 9.276, 23.027], [5.036, 10.472, 21.12], [9.513, 3.719, 16.192], [6.427, 4.029, 23.028], [7.087, 4.032, 17.546], [8.18, 3.703, 24.839], [8.179, 8.954, 24.84], [4.677, 5.143, 23.322], [2.984, 1.286, 19.682], [4.727, 3.052, 21.054], [9.891, 3.414, 20.815], [9.928, 9.277, 23.023], [1.186, 1.261, 24.786], [8.178, 10.392, 23.313], [6.902, 7.899, 17.331], [1.546, 5.492, 18.677], [6.549, 8.891, 20.845], [9.931, 1.302, 22.832], [4.68, 1.261, 24.786], [2.925, 4.03, 23.029], [0.506, 1.385, 17.579], [0.954, 9.146, 16.951], [4.679, 10.391, 23.314], [10.064, 4.598, 19.124], [1.176, 3.701, 24.846], [4.939, 7.642, 21.067], [2.632, 2.762, 15.957], [6.428, 6.553, 22.837], [2.928, 7.807, 24.418], [8.331, 8.057, 21.016], [2.927, 2.554, 24.414], [8.779, 5.117, 17.34], [9.928, 2.556, 24.414], [8.208, 6.699, 16.118], [2.317, 1.992, 17.744], [1.174, 8.954, 24.84], [1.178, 5.142, 23.321], [9.388, 6.57, 20.416], [8.44, 5.022, 21.254], [2.93, 1.307, 22.826], [0.118, 6.321, 17.233], [3.017, 7.538, 20.79], [4.674, 3.701, 24.842], [4.378, 10.481, 19.049], [2.661, 2.898, 20.903], [9.931, 4.026, 23.027], [8.171, 1.264, 24.784], [2.974, 9.004, 19.482], [1.184, 6.514, 24.79], [1.177, 10.393, 23.313], [0.782, 2.018, 20.74], [2.933, 6.557, 22.834], [2.926, 9.281, 23.032], [9.928, 6.553, 22.836], [8.18, 6.513, 24.792], [7.726, 0.071, 21.129], [6.414, 1.724, 20.781], [6.426, 1.304, 22.828], [4.679, 8.951, 24.84], [6.429, 7.805, 24.418], [2.617, 5.568, 16.994], [0.844, 7.133, 20.004], [9.928, 7.809, 24.416], [3.268, 6.038, 19.652], [6.038, 9.066, 18.892], [6.426, 2.556, 24.412], [8.18, 5.143, 23.319], [4.678, 6.51, 24.796], [6.005, 8.82, 15.886], [8.177, 2.539, 20.204], [0.23, 10.015, 19.404], [9.482, 8.863, 14.475], [6.892, 8.164, 13.605], [3.516, 0.385, 17.275], [3.35, 8.082, 16.585], [9.728, 6.771, 12.894], [5.483, 6.491, 17.407], [5.851, 1.414, 18.908], [1.019, 4.671, 15.015], [8.17, 1.588, 17.411], [4.934, 4.311, 16.046], [8.126, 6.554, 18.838], [1.303, 0.523, 14.847], [5.874, 5.196, 19.677], [8.708, 9.081, 17.487], [2.427, 3.643, 18.976]]}, "structure_after_r2SCAN": {"cell_angstrom": [10.5, 10.5, 30.0], "elements": "O Si O Si O O O O O O Si O Si O O O O Si O Si O O O Si O O Si O O O O Si Si Si O O Si O Si O O O O O O O Si Si Si O Si O Si Si O Si O O O O Si O Si Si O O O O O O Si O O Hf O O O O O O O Hf O O Hf O O Hf Hf Hf Hf O O O O O Hf O O O O O Hf O Hf Hf Hf O Hf O Hf Hf O O O Hf O Hf Hf O O O O Hf O O O O O O Hf O O Hf O O Hf O O Hf Hf O O O Ra O Ra O Ra O O O Ra Ra Ra O Ra Ra O O", "tags": "1000110001011011010110111001100111110001110011100010011110000100000001001121121222111222111222112121122121211221121121122122122221122211211222111111111111111111", "positions_angstrom": [[1.177, 2.866, 10.371], [8.499, 0.38, 6.377], [6.005, 5.307, 7.969], [9.253, 5.872, 6.912], [7.208, 2.279, 11.958], [6.994, 3.838, 9.86], [2.183, 1.842, 8.158], [8.112, 10.235, 7.82], [0.698, 2.908, 6.237], [6.333, 8.925, 9.098], [9.8, 2.844, 7.084], [9.925, 6.085, 10.41], [0.969, 1.706, 9.274], [5.594, 0.103, 7.35], [3.029, 3.567, 12.071], [9.017, 0.561, 11.088], [1.512, 9.627, 7.826], [6.123, 7.772, 10.131], [10.091, 1.973, 8.421], [9.062, 7.263, 9.73], [4.388, 4.012, 9.766], [7.318, 10.379, 5.365], [6.711, 0.893, 9.781], [4.113, 4.469, 11.302], [6.825, 10.126, 12.186], [7.854, 5.862, 6.079], [1.434, 7.113, 6.062], [0.194, 9.25, 12.251], [2.776, 8.186, 9.82], [1.994, 0.681, 5.797], [9.397, 4.352, 7.45], [0.024, 8.103, 13.445], [10.182, 9.974, 10.87], [1.409, 3.201, 11.942], [1.38, 7.731, 14.167], [4.993, 6.776, 9.493], [5.011, 2.874, 6.162], [5.503, 6.865, 5.862], [4.252, 7.87, 5.869], [7.574, 7.156, 10.47], [5.067, 8.098, 11.41], [0.863, 0.301, 10.106], [9.069, 6.907, 8.175], [4.816, 9.271, 5.154], [9.661, 8.732, 9.947], [3.409, 5.964, 11.391], [7.052, 3.802, 11.484], [2.5, 8.381, 8.218], [2.096, 2.129, 6.553], [8.59, 2.023, 6.354], [3.881, 7.264, 10.576], [5.71, 4.23, 5.581], [5.738, 3.947, 8.845], [9.729, 5.482, 11.886], [8.305, 4.689, 12.039], [7.4, 0.774, 11.299], [0.524, 4.588, 12.216], [1.685, 7.072, 7.682], [0.053, 6.23, 5.944], [9.991, 10.393, 6.071], [1.025, 9.971, 6.296], [5.607, 4.445, 12.028], [6.66, 10.376, 8.532], [6.28, 5.552, 6.368], [3.852, 8.416, 7.336], [5.303, 1.534, 5.28], [3.381, 3.003, 6.128], [5.571, 2.79, 7.706], [1.128, 8.597, 5.468], [1.006, 2.188, 13.062], [5.718, 0.02, 5.727], [2.946, 6.941, 5.377], [0.771, 4.586, 21.398], [9.585, 8.098, 16.513], [5.984, 9.29, 23.159], [4.597, 10.487, 21.269], [9.096, 3.802, 16.251], [5.981, 4.044, 23.16], [6.706, 4.109, 17.726], [7.734, 3.717, 24.971], [7.733, 8.969, 24.972], [4.231, 5.158, 23.454], [2.589, 1.324, 19.775], [4.284, 3.101, 21.164], [9.459, 3.447, 20.921], [9.482, 9.292, 23.156], [0.74, 1.275, 24.919], [7.732, 10.406, 23.446], [6.504, 7.976, 17.44], [1.15, 5.534, 18.764], [6.105, 8.914, 20.976], [9.485, 1.317, 22.964], [4.234, 1.275, 24.918], [2.48, 4.045, 23.161], [0.137, 1.38, 17.564], [0.645, 9.085, 16.98], [4.234, 10.405, 23.446], [9.644, 4.631, 19.24], [0.731, 3.715, 24.979], [4.495, 7.663, 21.229], [2.361, 2.788, 16.107], [5.983, 6.568, 22.969], [2.482, 7.821, 24.55], [7.857, 8.035, 21.206], [2.482, 2.568, 24.546], [8.369, 5.165, 17.424], [9.483, 2.571, 24.547], [7.799, 6.768, 16.195], [1.925, 1.986, 17.83], [0.728, 8.968, 24.973], [0.732, 5.156, 23.453], [8.955, 6.612, 20.527], [8.024, 5.067, 21.389], [2.485, 1.322, 22.958], [-0.291, 6.354, 17.339], [2.576, 7.522, 20.913], [4.228, 3.715, 24.974], [3.937, 10.46, 19.163], [2.218, 2.934, 20.971], [9.486, 4.04, 23.16], [7.726, 1.278, 24.916], [2.536, 9.013, 19.649], [0.739, 6.528, 24.922], [0.731, 10.408, 23.445], [0.339, 2.029, 20.849], [2.487, 6.571, 22.966], [2.481, 9.296, 23.164], [9.482, 6.567, 22.969], [7.734, 6.527, 24.924], [7.286, 0.08, 21.29], [5.968, 1.743, 20.889], [5.981, 1.318, 22.96], [4.234, 8.965, 24.972], [5.984, 7.819, 24.551], [2.22, 5.612, 17.124], [0.42, 7.167, 20.158], [9.483, 7.824, 24.548], [2.844, 5.994, 19.83], [5.613, 9.075, 19.026], [5.981, 2.57, 24.544], [7.734, 5.157, 23.451], [4.233, 6.525, 24.928], [5.721, 8.87, 15.918], [7.719, 2.592, 20.371], [-0.091, 10.006, 19.469], [9.471, 8.752, 14.527], [6.844, 8.128, 13.736], [3.093, 0.326, 17.392], [3.043, 8.096, 16.513], [9.688, 6.752, 12.911], [5.098, 6.604, 17.542], [5.448, 1.364, 19.04], [0.703, 4.641, 15.111], [7.811, 1.661, 17.497], [4.54, 4.419, 16.284], [7.758, 6.65, 18.932], [1.115, 0.474, 14.951], [5.529, 5.283, 19.883], [8.356, 9.17, 17.59], [1.906, 3.647, 19.06]]}, "run_times": ["melt and quench of 2 cells with the learned potential PET-MAD, 64 runs (160 atoms): 1,939 to 7,159 s each on 4 vCPUs (AMD EPYC, Intel Xeon).", "r²SCAN relaxation, 127 runs (160 atoms): 325 to 2,593 s each on 16 vCPUs (AMD EPYC, Intel Xeon).", "HSE06 single point, 4 runs (160 atoms): 514 to 801 s each on 16 vCPUs (AMD EPYC, Intel Xeon)."]}